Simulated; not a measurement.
{"subject": "A step of wet etching: the Zr–N bond of ZrF₃–NH₂, attacked in water by OH⁻, with 3 further water molecules", "context": "The cluster is a free molecule that stands for one site of the oxidised surface of a nitride of Zr, with no lattice to hold it. A metal starts with at most four neighbours here, fewer than it has in many solids, and so may react far more easily than its film. Its levels include its uptake of water, which is taken to be fast, so they aren't like for like with a nonmetal's. It can take up only the case's own few waters, which it shares with any second metal, so it may still have too few. The etchant is met in TMAH, KOH and ammonia baths. Clusters and etchants are crossed systematically, so this needn't be a workable etch, and one step's rate isn't a film's etch rate.", "cluster_smiles": "[F][Zr:1]([F])([F])[NH2:2]", "etchant_smiles": "[OH-:3]", "numbered_atoms": "1 is the centre, 2 leaves it, and 3 or an atom like it attacks. Protons on N, O, S and halogens are free to move, so the names are of the starting forms.", "total_charge": -1, "method": {"search": "A learned potential (OrbMol-v2), with a correction for the solvent that we fitted to DFT, searched at random for the complexes, intermediates and saddles, with protons passing directly or by way of the other molecules. It kept only paths on which the named etchant breaks the named bond, though a water may bind the centre too, and which leave the cluster's other bonds whole. So an attack by another of the molecules, on another bond or on a capping group may be faster. Most of that search ran on a quicker network that we taught to copy the potential, which then refined the lowest. A second search tried more of the waters on each metal, and other ways of sharing them and their protons, at the minima and saddles of the likelier paths, and a third did so again at those that then seemed to decide the barrier. DFT converged those that seemed clearly lower, and ωB97M-V chose among them. B3LYP-D4 binds each of a metal's ligands about 10 kJ/mol more weakly than ωB97M-V. That, and its liking for H₃O⁺, were then allowed for in choosing those forms, the paths and the side wells. All structures are closed shells, so no path by way of radicals, or of the solid's own electrons and holes, was searched.", "structures_and_vibrations": "B3LYP-D4 in PySCF, in a C-PCM continuum of water with SMD's radii (but at least 2 Å for metals), then converged the lowest candidates, followed each saddle downhill to both its ends by relaxations in short steps, and gave the vibrations, by differences of its forces. Its basis is def2-SVP on H to F, and def2-TZVP on heavier atoms without the main groups' f functions, with diffuse functions on N, chalcogens and halogens. Every structure, vibration and energy here is from DFT or beyond. ", "energies": "Final energies are single points by PySCF, in the def2-TZVPD basis with density fitting, in SMD's continuum of water at 25 °C, with SMD18's radii for Br and I and at least 2 Å for each metal. Elements past Kr have def2's scalar-relativistic core potentials, and there is no other relativity, no spin–orbit coupling and no counterpoise correction. The second continuum is C-PCM, with 1.2 times the van der Waals radii (1.32 Å for H, and at least 2.4 Å for metals) and no surface tensions. The values in a vacuum are on the same structures. There most ions with two or more negative charges don't bind their last electrons, which only the basis holds in. CCSD(T) is a composite estimate of its basis limit in a vacuum, with ωB97M-V's solvation energy added: Hartree–Fock in quadruple zeta, MP2's correlation extrapolated from triple and quadruple zeta (both by PySCF), and Psi4's DLPNO-CCSD(T) less its local MP2 in triple zeta, with its normal cut-offs, but for a tight one on pairs and looser ones on triples. The bases are jun-cc-pV(n+d)Z for H, B to F and Al to Cl, cc-pwCVnZ for the d block, and aug-cc-pwCVnZ less its highest diffuse shell for the heavier p block, with core potentials from Cu on. The d block's outer cores and the heavier p block's d shells are correlated, and other cores are frozen. On 14 small reactions of ours, the local approximation was 0.014 eV (0.6% of their mean size) from canonical CCSD(T) on average, and at most 0.04 eV (3%), and bound every complex a little too weakly.", "charges_and_bond_orders": "Charges, Wiberg's bond orders (both in intrinsic atomic orbitals) and frontier levels are ωB97M-V's in SMD. Atoms are numbered by their lines in that point's own structure, and angles are in degrees.", "free_energies": "A free energy adds to each method's energy the zero-point and thermal terms of a rigid rotor and harmonic oscillator, with Grimme's free-rotor entropy for soft modes, at 1 mol/L. Each state is the lowest arrangement that was found for it, with no symmetry number or entropy of conformers, so values are for one bond. Changes of conformer and of hydrogen bonds, the moves of protons away from an intermediate's centre or within the reactants' and products' complexes, and a metal's uptake of water are all taken to be fast.", "barriers_and_rates": "The barrier is the largest rise in free energy along the path, from the separate reactants, their complex, or any intermediate that is reached before that rise's top. B3LYP-D4, with estimated thermal terms, judges which minima off the path are so reached. But where such a minimum seemed deep enough to raise the barrier, and its way in lay within about 30 kJ/mol of that top, ωB97M-V at 25 °C settles it for all methods. Every method's barrier is along the path that is lowest by ωB97M-V, which needn't be its own lowest. Rates are Eyring's, with no tunnelling or recrossing. The continuum is that of pure water at 25 °C at every temperature, which is a rough stand-in for a hot or concentrated bath, and its own entropy is counted in the energy. Bringing molecules together costs a gas's entropy here, so a barrier from the separate reactants probably grows too fast with temperature, by roughly 15 kJ/mol in 100 K, and these rates give no reliable activation energy."}, "known_errors": "These calculations missed their check against measurements, in every method. On 31 measured rates of molecules in water, ωB97M-V's barriers are 13 kJ/mol (17%) off on average, which is over a hundredfold in rate. It orders 49 of 53 clearly different pairs of molecules' rates rightly, but its differences are about as far off as the measured ones are large. Against 19 etch rates of Si, Ge and their compounds, each taken as one site's barrier, it's 27 kJ/mol (30%) off, and orders only 16 of 21 clear pairs rightly, so it doesn't predict selectivities. Its 22 activation energies are 30 kJ/mol (51%) too low on average. No molecule tested an oxidation, fluoride's attack on Si, or any bond of Si or Ge but Si–O, and nothing tested HfO₂, ZrO₂, a low-k film or any III–V compound but AlN. For metals, ωB97M-V's barriers are 15 kJ/mol (29%) too low on average for eight exchanges on dissolved Al and Ga. Against nine etch rates of metals' oxides they are 44 (54%) too low, and order only 8 of 14 clear pairs rightly. Water's own path also runs in such a bath, so a barrier above water's doesn't mean that this etchant slows the step. In our own tests, three new searches in place of the one, with an earlier and less thorough way of following them up, moved 102 barriers by 4 kJ/mol (6%) on average, 13 of them by over 10, and by at most 26. Converging and vibrating the structures again in a triple-zeta basis on every atom moved 21 smaller cases' barriers by 1.2 kJ/mol (1.4%) on average, and by at most 4. The forces leave out the grid's response. Adding it, on a finer grid, moved 34 structures' free energies by 0.3 kJ/mol on average (0.4% of a typical barrier), and by at most 3.", "separate_reactants": {"about": "The zero of every level is the cluster alone at 1 mol/L, and the etchant together with its waters at 1 mol/L, each in the continuum. Its metal has taken up no more water there, so the other levels include any that it then binds.", "cluster": {"centre": "Zr2", "centre's_charge": 2.0, "centre's_neighbours": [{"atoms": "Zr2–N1", "group": "NH₂, which leaves", "length_ang": 2.019, "bond_order": 1.03, "charge": -0.97, "hydrogen_bonds_accepted": 0}, {"atoms": "Zr2–F3", "group": "F", "length_ang": 1.951, "bond_order": 0.75, "charge": -0.55, "hydrogen_bonds_accepted": 0, "angle_from_the_leaving_atom": 108}, {"atoms": "Zr2–F4", "group": "F", "length_ang": 1.948, "bond_order": 0.76, "charge": -0.55, "hydrogen_bonds_accepted": 0, "angle_from_the_leaving_atom": 109}, {"atoms": "Zr2–F5", "group": "F", "length_ang": 1.958, "bond_order": 0.73, "charge": -0.56, "hydrogen_bonds_accepted": 0, "angle_from_the_leaving_atom": 107}], "highest_filled_eV": -9.881, "lowest_empty_eV": 0.636}, "etchant_with_its_waters": {"molecules": "OH⁻ + 3 H₂O", "highest_filled_eV": -9.85}}, "mechanism": "hydrolysis, in which the metal's uptake of water isn't counted as a step of its own", "lowest_path_found": [{"point": "the reactants' complex", "molecules": "ZrH₅NO₂F₃⁻ + 2 H₂O", "free_energy_at_25_C_kJ_per_mol": {"ωB97M-V": -191.0, "PBE0-D3(BJ)": -170.4, "r²SCAN-D4": -183.4, "LC-ωPBE-D3(BJ)": -185.2, "CCSD(T)": -195.2, "ωB97M-V in C-PCM": -231.9}, "energy_without_thermal_terms_by_ωB97M-V_kJ_per_mol": -263.0, "centre": "Zr2", "centre's_charge": 1.8, "centre's_neighbours": [{"atoms": "Zr2–N5", "group": "NH₃, which leaves", "length_ang": 2.417, "bond_order": 0.31, "charge": -0.81, "hydrogen_bonds_accepted": 0}, {"atoms": "Zr2–F1", "group": "F", "length_ang": 2.021, "bond_order": 0.61, "charge": -0.62, "hydrogen_bonds_accepted": 0, "angle_from_the_leaving_atom": 82}, {"atoms": "Zr2–F3", "group": "F", "length_ang": 2.025, "bond_order": 0.6, "charge": -0.63, "hydrogen_bonds_accepted": 0, "angle_from_the_leaving_atom": 82}, {"atoms": "Zr2–F4", "group": "F", "length_ang": 2.035, "bond_order": 0.59, "charge": -0.63, "hydrogen_bonds_accepted": 0, "angle_from_the_leaving_atom": 81}, {"atoms": "Zr2–O6", "group": "OH", "length_ang": 2.069, "bond_order": 0.68, "charge": -0.88, "hydrogen_bonds_accepted": 1, "angle_from_the_leaving_atom": 88}, {"atoms": "Zr2–O8", "group": "OH", "length_ang": 2.043, "bond_order": 0.74, "charge": -0.86, "hydrogen_bonds_accepted": 1, "angle_from_the_leaving_atom": 174}]}, {"point": "saddle 1", "what": "Between the two ends of its descents, Zr2–N5 breaks.", "unstable_mode_per_cm": "100i", "that_mode_mostly_changes": ["Zr2–N5"], "free_energy_at_25_C_kJ_per_mol": {"ωB97M-V": -143.3, "PBE0-D3(BJ)": -126.3, "r²SCAN-D4": -140.4, "LC-ωPBE-D3(BJ)": -134.8, "CCSD(T)": -144.0, "ωB97M-V in C-PCM": -172.2}, "energy_without_thermal_terms_by_ωB97M-V_kJ_per_mol": -219.0, "centre": "Zr2", "centre's_charge": 1.84, "centre's_neighbours": [{"atoms": "Zr2–N5", "group": "NH₃, which leaves", "length_ang": 3.18, "bond_order": 0.07, "charge": -0.84, "hydrogen_bonds_accepted": 1}, {"atoms": "Zr2–F1", "group": "F", "length_ang": 2.01, "bond_order": 0.63, "charge": -0.61, "hydrogen_bonds_accepted": 0, "angle_from_the_leaving_atom": 72}, {"atoms": "Zr2–F3", "group": "F", "length_ang": 2.023, "bond_order": 0.59, "charge": -0.62, "hydrogen_bonds_accepted": 0, "angle_from_the_leaving_atom": 66}, {"atoms": "Zr2–F4", "group": "F", "length_ang": 2.036, "bond_order": 0.57, "charge": -0.61, "hydrogen_bonds_accepted": 1, "angle_from_the_leaving_atom": 96}, {"atoms": "Zr2–O6", "group": "OH", "length_ang": 1.979, "bond_order": 0.91, "charge": -0.84, "hydrogen_bonds_accepted": 0, "angle_from_the_leaving_atom": 165}, {"atoms": "Zr2–O8", "group": "OH", "length_ang": 2.046, "bond_order": 0.72, "charge": -0.88, "hydrogen_bonds_accepted": 1, "angle_from_the_leaving_atom": 75}]}, {"point": "the products' complex", "molecules": "ZrH₃O₃F₃²⁻ + NH₄⁺ + H₂O", "free_energy_at_25_C_kJ_per_mol": {"ωB97M-V": -180.1, "PBE0-D3(BJ)": -161.3, "r²SCAN-D4": -178.0, "LC-ωPBE-D3(BJ)": -176.1, "CCSD(T)": -180.1, "ωB97M-V in C-PCM": -219.1}, "energy_without_thermal_terms_by_ωB97M-V_kJ_per_mol": -255.5, "centre": "Zr2", "centre's_charge": 1.77, "centre's_neighbours": [{"atoms": "Zr2–N5", "group": "NH₄, which leaves", "length_ang": 3.964, "bond_order": 0, "charge": -0.63, "hydrogen_bonds_accepted": 0}, {"atoms": "Zr2–F1", "group": "F", "length_ang": 2.055, "bond_order": 0.56, "charge": -0.65, "hydrogen_bonds_accepted": 0}, {"atoms": "Zr2–F3", "group": "F", "length_ang": 2.054, "bond_order": 0.56, "charge": -0.65, "hydrogen_bonds_accepted": 0}, {"atoms": "Zr2–F4", "group": "F", "length_ang": 2.049, "bond_order": 0.57, "charge": -0.64, "hydrogen_bonds_accepted": 0}, {"atoms": "Zr2–O6", "group": "OH", "length_ang": 2.052, "bond_order": 0.73, "charge": -0.93, "hydrogen_bonds_accepted": 0}, {"atoms": "Zr2–O7", "group": "OH", "length_ang": 2.117, "bond_order": 0.58, "charge": -0.91, "hydrogen_bonds_accepted": 1}, {"atoms": "Zr2–O9", "group": "OH", "length_ang": 2.123, "bond_order": 0.57, "charge": -0.91, "hydrogen_bonds_accepted": 1}]}], "barrier": {"at_25_C_kJ_per_mol": {"ωB97M-V": 47.7, "PBE0-D3(BJ)": 44.1, "r²SCAN-D4": 43.0, "LC-ωPBE-D3(BJ)": 50.4, "CCSD(T)": 51.2, "ωB97M-V in C-PCM": 59.7}, "range_over_the_methods_kJ_per_mol": 16.7, "that_range_as_percent_of_ωB97M-V's_barrier": 35, "by_ωB97M-V_it_runs": "from the reactants' complex to saddle 1", "its_parts_by_ωB97M-V_kJ_per_mol": {"energy_in_a_vacuum": 19.3, "the_continuum": 24.7, "zero_point_energy": 0.2, "thermal_enthalpy": -2.0, "minus_T_times_entropy": 5.6}, "the_same_rise_by_the_structures'_B3LYP-D4_kJ_per_mol": 50.7}, "rates": [{"celsius": 25, "barrier_by_ωB97M-V_kJ_per_mol": 47.7, "log10_of_the_rate_per_second_with_1_mol_per_L_of_etchant": {"ωB97M-V": 4.4, "PBE0-D3(BJ)": 5.1, "r²SCAN-D4": 5.3, "LC-ωPBE-D3(BJ)": 4.0, "CCSD(T)": 3.8, "ωB97M-V in C-PCM": 2.3}}, {"celsius": 80, "barrier_by_ωB97M-V_kJ_per_mol": 48.6, "log10_of_the_rate_per_second_with_1_mol_per_L_of_etchant": {"ωB97M-V": 5.7, "PBE0-D3(BJ)": 6.2, "r²SCAN-D4": 6.4, "LC-ωPBE-D3(BJ)": 5.3, "CCSD(T)": 5.2, "ωB97M-V in C-PCM": 3.9}}], "net_reaction": {"about": "That bond's reaction with the neutral reagent, between separate molecules in the continuum with no explicit water, each at 1 mol/L but for water, which is pure. Against eight measured equilibria, ωB97M-V's net reactions are 28 kJ/mol (109%) too favourable for the four in which HF replaces a borate's OH, and 6 (47%) off on average for the rest.", "smiles": "O + [NH2][Zr]([F])([F])[F] >> N + [OH][Zr]([F])([F])[F]", "free_energy_at_25_C_kJ_per_mol": {"ωB97M-V": -72.9, "PBE0-D3(BJ)": -69.6, "r²SCAN-D4": -74.2, "LC-ωPBE-D3(BJ)": -74.1, "CCSD(T)": -72.3, "ωB97M-V in C-PCM": -71.2}, "energy_without_thermal_terms_by_ωB97M-V_kJ_per_mol": -61.7}, "starts_in_the_search": 10704, "series": ["MF₃–NH₂, in which what changes is the element M", "ZrF₃–NH₂ with each etchant"], "structures_ang": {"the separate cluster": ["N 1.111 -0.563 -0.084", "Zr -0.658 0.401 0.059", "F -1.126 1.073 -1.712", "F -0.545 1.754 1.455", "F -2.010 -0.934 0.532", "H 1.375 -1.161 -0.870", "H 1.853 -0.569 0.619"], "the reactants' complex": ["F 0.878 1.034 -1.073", "Zr 0.591 0.353 0.808", "F 0.006 0.135 2.733", "F 2.279 1.287 1.456", "N -0.302 2.574 1.134", "O -1.295 -0.260 0.218", "O 0.851 -2.723 -1.795", "O 1.538 -1.442 0.569", "O -1.629 -1.421 -2.168", "H -1.312 2.619 0.972", "H -0.145 2.918 2.086", "H -2.019 -0.462 0.827", "H -0.009 -2.296 -2.005", "H 1.126 -2.290 -0.952", "H 0.123 3.260 0.503", "H 2.457 -1.620 0.814", "H -1.589 -0.719 -2.835", "H -1.549 -0.949 -1.291"], "saddle 1": ["F 1.632 1.779 -1.040", "Zr -0.171 0.926 -1.290", "F 0.737 -0.426 -2.489", "F -0.782 1.957 0.357", "N 1.671 -1.133 0.285", "O -1.074 2.015 -2.675", "O 0.590 0.566 2.322", "O -1.433 -0.563 -0.677", "O -1.790 -1.042 2.017", "H 2.647 -1.071 0.584", "H 1.303 -2.006 0.670", "H -1.957 1.865 -3.043", "H 0.975 0.029 1.586", "H 0.089 1.251 1.838", "H 1.694 -1.259 -0.730", "H -1.389 -1.434 -1.099", "H -1.733 -0.901 1.041", "H -1.008 -0.553 2.342"], "the products' complex": ["F 1.553 0.281 -2.894", "Zr 1.468 0.713 -0.887", "F 3.488 0.355 -0.778", "F 1.973 2.677 -1.182", "N -2.099 0.316 0.795", "O 1.185 0.979 1.128", "O 1.078 -1.342 -0.557", "O -0.641 -2.042 1.307", "O -0.571 1.203 -1.217", "H -1.637 -0.574 1.097", "H -3.073 0.135 0.538", "H 0.827 0.343 1.761", "H 1.140 -1.972 -1.288", "H -1.553 0.707 -0.043", "H 0.054 -1.826 0.610", "H -0.159 -2.083 2.146", "H -0.951 1.140 -2.104", "H -2.080 0.989 1.568"]}, "run_times": ["search by a learned potential (OrbMol-v2) plus a model of solvation, 5 runs (11 to 18 atoms): 147 to 916 s each on 16 vCPUs (AMD EPYC, Intel Xeon).", "convergence of saddles, with the descents to their ends, by B3LYP-D4 in C-PCM water, in PySCF (18 atoms): 378 s on 8 vCPUs (AMD EPYC).", "relaxation of the lowest candidates by B3LYP-D4 in C-PCM water, in PySCF, 2 runs (18 atoms): 264 to 283 s each on 8 vCPUs (AMD EPYC).", "vibrations by B3LYP-D4 in C-PCM water, in PySCF, 3 runs (18 atoms): 245 to 341 s each on 16 vCPUs (AMD EPYC, Intel Xeon).", "def2-TZVPD single points in PySCF, in four functionals in SMD water, and in ωB97M-V also in C-PCM and a vacuum, 8 runs (3 to 18 atoms): 14 to 447 s each on 4 vCPUs (AMD EPYC, Intel Xeon).", "search by a learned potential (OrbMol-v2) plus a model of solvation, 4 runs (3 to 7 atoms): 10 to 141 s each on 4 vCPUs (AMD EPYC).", "relaxation of the lowest candidates by B3LYP-D4 in C-PCM water, in PySCF, 5 runs (3 to 11 atoms): 17 to 108 s each on 4 vCPUs (AMD EPYC, Intel Xeon).", "vibrations by B3LYP-D4 in C-PCM water, in PySCF, 5 runs (3 to 11 atoms): 7 to 101 s each on 4 vCPUs (AMD EPYC)."]}